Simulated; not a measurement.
{"formula": "CaMoO4", "space_group": "I4_1/a", "property": "relaxed structure and ground state", "method": {"name": "PBE", "program": "dft", "in_general": "The crystal is relaxed with density functional theory in a plane-wave PAW code, using PBE, a GGA functional, with spin. DFT starts from a learned potential's guess (PET-MAD or PET-OMat) where that lies near the starting structure, and from the starting structure too where the guess goes far. A few collinear magnetic orders are tried wherever a moment survives, and the relaxation keeps the starting symmetry unless such an order lowers it. All this is at 0 K, for perfectly ordered crystals, without zero-point energy, spin–orbit coupling, a Hubbard U or long-range dispersion forces."}, "values": {"volume_Å3_per_atom": 13.47, "density_g_per_cm3": 4.11, "formation_energy_eV_per_atom": -2.55, "band_gap_eV": 3.39, "least_direct_gap_eV": 3.39, "magnetic_order": "none"}, "structure": {"origin_choice": 2, "cell": {"a": 5.282, "c": 11.583}, "sites": [["Ca", "4a", 0, 0.25, 0.125], ["Mo", "4b", 0, 0.25, 0.625], ["O", "16f", 0.1462, 0.0064, 0.7087]], "relaxed_in": "PBE", "starting_structure": "a measured one from the Crystallography Open Database", "before_relaxation": {"space_group": "I4_1/a", "origin_choice": 2, "cell": {"a": 5.224, "c": 11.428}, "sites": [["Ca", "4a", 0, 0.25, 0.125], ["Mo", "4b", 0, 0.25, 0.625], ["O", "16f", 0.1481, 0.0066, 0.7094]]}}, "measured": ["Measured at 298 K: a = 5.224 Å and c = 11.428 Å (Murai et al., Journal of Mineralogical and Petrological Sciences, 2023; COD 1570754). The relaxed volume is 3.6% larger. In the measured cell, the relaxed fractional coordinates put every atom within 0.02 Å of its measured place."], "notes_on_the_results": {"notes": ["Relaxed CaMoO₄: space group I4_1/a, 12 atoms in the primitive cell, 13.47 Å³ per atom, 4.11 g/cm³", "Neighbours: Ca has 8 O (4 at 2.48 and 4 at 2.50 Å) [CaO₈ triangular dodecahedron]. Mo has 4 O at 1.79 Å [MoO₄ tetrahedron, angles 107 to 114°]. O has 1 Mo at 1.79 Å and 2 Ca at 2.48 and 2.50 Å. The shortest Ca–Mo distance is 3.74 Å, Ca–Ca 3.92 Å and Mo–Mo 3.92 Å.", "Formation energy: −2.550 eV per atom, from fcc Ca (space group Fm-3m), bcc Mo (space group Im-3m) and O₂ molecules.", "Magnetism: no moments survive from a start with parallel spins.", "Band gap (PBE): 3.39 eV, direct, at Γ."]}, "run_times": {"this_calculation": ["PBE single point, 2 runs (12 atoms): 4 s (245 k-points) and 6 s (75 k-points, spin-polarised) on 4 vCPUs (Intel Xeon).", "PBE relaxation (12 atoms, 75 k-points, 5 steps): 8 s on 4 vCPUs (Intel Xeon).", "PBE single point with band energies, 2 runs (12 atoms, 75 k-points): 2 s (bands at 3 k-points) and 6 s (bands at 80 k-points) on 4 vCPUs (Intel Xeon).", "Together these used 1.7 vCPU-minutes."]}}